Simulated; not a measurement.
{"formula": "Zn2(BO3)(OH)", "space_group": "P2_1", "property": "electric field gradients and quadrupole couplings", "method": {"name": "r²SCAN", "program": "dft", "known_error": "In our tests on 74 crystals, 83 quadrupole couplings of various elements lay typically 10% from the measured ones, and within 25% four times in five, though small ones can be far off."}, "notes": ["The gradients are for atoms at rest. Vzz is the tensor's principal value of largest size. A coupling is the size of eQVzz/h, for the isotope's tabulated quadrupole moment Q (Stone, IAEA, INDC(NDS)-0833, 2021). A site's number counts its element's sites in the structure's order.", "Our tests had no ²H. Where water or a CH₃, NH₃ or NH₄ group turns, a measured coupling is an average, and can be far smaller.", "The remaining notes are on the crystal's structure and ground state.", "The gap in r²SCAN is typically 20 to 30% too narrow, by our tests."], "caution": "Some of these results are doubtful; see the notes after them.", "structure": {"cell": {"a": 5.668, "b": 4.922, "c": 6.808, "beta": 98.31}, "sites": [["Zn", "2a", 0.0572, 0, 0.1454], ["Zn", "2a", 0.4273, 0.5171, 0.6277], ["H", "2a", 0.0208, 0.6783, 0.5345], ["B", "2a", 0.3268, 0.5021, 0.2078], ["O", "2a", 0.0822, 0.5174, 0.6089], ["O", "2a", 0.1553, 0.6375, 0.0816], ["O", "2a", 0.3456, 0.2243, 0.1922], ["O", "2a", 0.4719, 0.6376, 0.3549]], "relaxed_in": "r²SCAN", "starting_structure": "a calculated one from the Open Quantum Materials Database"}, "values": {"sites": {"Zn1": {"Vzz_1e21_V_per_m2": -2.06, "asymmetry": 0.96, "isotope": "67Zn", "quadrupole_coupling_size_MHz": 6.07, "highest_NQR_line_MHz": 1.61}, "Zn2": {"Vzz_1e21_V_per_m2": -4.25, "asymmetry": 0.77, "isotope": "67Zn", "quadrupole_coupling_size_MHz": 12.5, "highest_NQR_line_MHz": 3.44}, "H": {"Vzz_1e21_V_per_m2": 3.67, "asymmetry": 0.06, "isotope": "2H", "quadrupole_coupling_size_MHz": 0.254, "highest_NQR_line_MHz": 0.194}, "B": {"Vzz_1e21_V_per_m2": 2.61, "asymmetry": 0.03, "Vzz_axis": "at 89° to its shortest bond (to O)", "isotope": "11B", "quadrupole_coupling_size_MHz": 2.56, "highest_NQR_line_MHz": 1.28}, "O1": {"Vzz_1e21_V_per_m2": 9.63, "asymmetry": 0.67, "isotope": "17O", "quadrupole_coupling_size_MHz": 5.96, "highest_NQR_line_MHz": 1.66}, "O2": {"Vzz_1e21_V_per_m2": 5.99, "asymmetry": 0.7, "isotope": "17O", "quadrupole_coupling_size_MHz": 3.71, "highest_NQR_line_MHz": 1.03}, "O3": {"Vzz_1e21_V_per_m2": 5.63, "asymmetry": 0.85, "isotope": "17O", "quadrupole_coupling_size_MHz": 3.48, "highest_NQR_line_MHz": 0.944}, "O4": {"Vzz_1e21_V_per_m2": -7.33, "asymmetry": 0.59, "isotope": "17O", "quadrupole_coupling_size_MHz": 4.54, "highest_NQR_line_MHz": 1.28}}}, "ground_state": {"method": "r²SCAN", "program": "dft", "energy_above_hull_meV_per_atom": 9, "magnetic_order": "none"}, "notes_on_the_results": {"notes": ["Among the atoms of B, Vzz lies along 2 different directions.", "By Löwdin's projections, B's p orbital along the axis of Vzz holds 0.55 electrons, and the two across it 0.63 each on average. These counts move charge from anions to cations, so they compare only between sites with like neighbours, and to about 0.03 electron. In our tests an imbalance of under 0.2 electron followed the gradient poorly.", "Where the asymmetry is near 1, Vzz's sign and axis say little."]}, "run_times": {"this_property": ["r²SCAN single point with electric field gradients (16 atoms, 200 k-points): 9 s on 16 vCPUs (AMD EPYC).", "r²SCAN single point (16 atoms, 200 k-points): 13 s on 16 vCPUs (AMD EPYC).", "Together these used 5.9 vCPU-minutes."]}}